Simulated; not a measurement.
{"fragment": "SiH3CH3", "formula": "SiCH6", "covered_by": "CH3*, 14 in the cell, or 10.3 a nm²", "face": "C54-TiSi₂(111)", "about": "Part of a network of reactions for the thermal atomic layer deposition of TiSi2 on itself. The slab was cut from the crystal at rev-vdW-DF2's lattice (a = 4.805, b = 8.267, c = 8.541 Å), and is 6.9 Å thick, with its lowest 42% of atoms held and Si outermost. In rev-vdW-DF2 it had the lowest surface energy of 26 endings of 9 low-index faces that aren't polar, each in its smallest cell, at chemical potentials midway between those of the film's equilibria with its two neighbouring solids. In rev-vdW-DF2's tests of this slab with Cl, CO and an adatom, a finer k-mesh than the energies' moved an energy of adsorption by up to 0.01 eV (1.1%), a wider cell (where the site was the same) by 0.006 eV (0.5%), and more held layers by 0.04 eV (3.5%), where the percentages are of those energies' mean size. The film is taken to be this form of the crystal, though it may grow in another, or be amorphous.", "method": "Plane-wave PAW DFT in our DFT code. rev-vdW-DF2 made the structures and vibrations, from starts that learned potentials proposed, and r²SCAN+rVV10, optB88-vdW and RPBE are single points on those structures. optB88-vdW is close kin to rev-vdW-DF2, so their agreement shows little. RPBE has no dispersion, so it binds large fragments too weakly, to the slab and to each other. A star marks what is adsorbed. Energies are electronic, with no zero-point energy unless they say so. PET-MAD ran with D3 dispersion. The slab is Ti24Si48, with its lowest 30 atoms held, in a cell of 1.36 nm² by 27.5 Å, with a dipole correction. Its k-mesh is 2×2 shifted for structures and 3×3 for energies, which are extrapolated from a Gaussian smearing of 0.2 eV. Each energy had a search for lower electronic states. rev-vdW-DF2's also tested for a magnet, and the other methods have spin only where it found one. In a bond or a structure the slab's atoms are marked (s) and the layer's (l), and z is from the slab's highest atom under the layer alone. Atoms count as bonded within 1.22 times the sum of their covalent radii plus 0.1 Å, and hollows of different stacking aren't told apart. Wavenumbers are with the slab held still, so by the reduced mass the stretch of a bond to one of its atoms is too low, by up to about half where that atom is much the lighter. The layer is held still too, so the stretch of a heavy atom's bond to one of its light atoms can be several times too low. The layer's copies are spectators, and whatever the equation names is added to them. Every structure has that same count, which stay whole on the slab but are arranged anew, and its energy is taken against the layer alone, as its own search arranged it, which needn't be the lowest way. What is added can squeeze the spectators into the rest of a small cell, which can cost more than on a wide face at this coverage. Only a metal atom that is added, bare or in a complex, may bond to spectators, and not if one of its ligands is their like. Any other bond to one counts as another species, and so as another step. Whether such a layer would form, or last at a process's temperature, isn't tested here.", "the_layer_alone_in_rev-vdW-DF2": {"copies_by_their_bonds": {"C to 1 Si": 9, "C to 1 Si and 1 Ti; H to 1 Ti": 3, "C to 1 Si and 1 Ti": 1, "C to 1 Si and 2 Ti; H to 1 Ti (×2)": 1}, "it_rebuilds_the_face": "It moves atoms of the slab by up to about 1.6 Å."}, "known_errors": ["Against 9 binding energies of H, O and small molecules on Ru, Rh and Ir, derived from measurements, the mean absolute error was 0.33 eV (29% of the mean size) in rev-vdW-DF2, 0.49 (43%) in r²SCAN+rVV10, 0.33 (29%) in optB88-vdW and 0.29 (25%) in RPBE. In rev-vdW-DF2, all of them were too strong. RPBE's error is mostly that of NH₃ and two alkanes, which it binds too weakly or not at all. In rev-vdW-DF2, 7 differences between them of over 0.2 eV (0.61 on average) were 25% off, and 100% had the right sign. So rev-vdW-DF2 missed our pass mark (0.2 eV and 25%, with differences under 50% off and 85% right in sign). Trends between faces are barely tested. No measured case had a halogen, a precursor or a large ligand, or was on Mo or a compound.", "That check is of clean faces. Among spectators only two values were checked, water's binding among O on Ru and CO's barrier to burning among O on Rh (with 0.44 of a layer, against the measured 0.5), and the mean absolute error was 0.18 eV (20% of the mean size) in rev-vdW-DF2, 0.33 (37%) in r²SCAN+rVV10, 0.18 (21%) in optB88-vdW and 0.27 (30%) in RPBE. These are too few for a pass.", "A lower arrangement may exist. A fragment that is no step's reactant has seldom had such a start.", "Of 161 random states and tops on covered faces, a search twice as long from another seed found one lower by over 0.1 eV for 29 (18%), by 1.12 eV at most, and only a higher one for 25. It found one for 1 of the 2 that had none.", "In 14 random cases with no spin in the narrower cells, VASP's r²SCAN+rVV10 gave the saddles' heights over their two ends within 0.008 eV of this program's on average (1.0% of their mean size), and 0.04 eV at worst."], "search": "The learned potential PET-MAD relaxed 112 starts, and then 64 changes to the lowest. The starts brought the free molecule down onto the layer or into a hole in it, or took its poses from the clean face, so a lower form may lie behind a barrier. Some were set aside, as two spectators came within bonding distance (44 starts); one of the slab's atoms left its site (8 starts); a spectator broke up (4 starts). Another learned potential relaxed the lowest again. DFT relaxed 5 of the proposed structures.", "reaction": "SiH3CH3(g) → SiH3CH3*", "its_energy_eV": {"covered": {"rev-vdW-DF2": -0.25, "r²SCAN+rVV10": -0.26, "optB88-vdW": -0.35, "RPBE": 0.14, "range": "0.49 eV, 196% of their mean size (0.10 eV without RPBE)", "signs": "differ, but only by RPBE's"}, "clean": {"rev-vdW-DF2": -0.43, "r²SCAN+rVV10": -0.45, "optB88-vdW": -0.43, "RPBE": 0.19}}, "rise_from_the_clean_face_eV": {"rev-vdW-DF2": 0.18, "r²SCAN+rVV10": 0.2, "optB88-vdW": 0.07, "RPBE": -0.05, "range": "0.25 eV, 200% of their mean size (0.13 eV without RPBE)", "signs": "differ, but only by RPBE's"}, "in_rev-vdW-DF2": {"bonded": "it lies clear of the slab", "bonded_on_the_clean_face": "Si to 1 Ti; H to 1 Ti", "bonds_to_the_slab_Å": "none, and the nearest contact is 4.41 Å", "own_bonds_Å": {"C1–H2": 1.1, "C1–H3": 1.1, "C1–H4": 1.1, "C1–Si5": 1.88, "Si5–H6": 1.5, "Si5–H7": 1.49, "Si5–H8": 1.49}, "bader_charge_e": -0.0, "bader_charges_e": {"C1": -0.71, "H2": -0.0, "H3": 0.02, "H4": 0.02, "Si5": 2.67, "H6": -0.67, "H7": -0.67, "H8": -0.66}, "work_function_eV": {"the_layer_alone": 3.67, "with_it": 3.65}, "wavenumbers_cm-1": "37 41 61 68 84 115 219 508 514 682 854 856 914 928 933 1239 1408 1409 2147 2154 2159 2948 3022 3025", "to_the_nearest_spectators_Å": ["H2–H(l) 2.29", "H2–H(l) 2.46", "H6–H(l) 2.63"], "structure_Å": "C1 0.00 0.00 4.51; H2 0.31 0.03 3.46; H3 -0.15 1.04 4.85; H4 0.83 -0.43 5.10; Si5 -1.57 -1.01 4.73; H6 -1.35 -2.41 4.26; H7 -1.96 -1.06 6.17; H8 -2.70 -0.42 3.95; H(l) 1.59 -0.72 1.71; H(l) -1.04 1.59 2.12; H(l) -3.01 -3.40 2.47"}, "notes": ["SiH3CH3* is bound differently on the clean face (Si to 1 Ti; H to 1 Ti), so the two faces' values are of unlike states."], "notes_on_the_results": {"doubts": ["SiH3CH3*, with the layer, moves an atom of the slab by about 2.08 Å, so it doesn't simply lie on the face as that was cut."]}, "run_times": ["a search for a fragment's layers with the learned potential PET-MAD (168 atoms): 6,295 s on 16 vCPUs (AMD EPYC).", "anneals by molecular dynamics, and relaxations with a learned potential, and not DFT (128 atoms): 128 s on one shared H100.", "relaxations with a learned potential, and not DFT, 2 runs (128 to 136 atoms): 2 to 4 s each on one shared H100.", "rev-vdW-DF2 relaxation of a slab in our DFT code, 10 runs (128 to 136 atoms): 101 to 543 s each on 16 vCPUs (AMD EPYC, Intel Xeon).", "rev-vdW-DF2 single point on a slab in our DFT code, with a search for lower electronic states, 6 runs (128 to 136 atoms): 39 to 401 s each on 16 vCPUs (AMD EPYC, Intel Xeon).", "a search for a fragment's poses with the learned potential PET-MAD (80 atoms): 201 s on 16 vCPUs (AMD EPYC).", "a search for a fragment's poses among spectators with the learned potential PET-MAD (136 atoms): 1,572 s on 16 vCPUs (AMD EPYC).", "r²SCAN+rVV10 single point on a slab in our DFT code, with a search for lower electronic states, 3 runs (128 to 136 atoms): 367 to 403 s each on 16 vCPUs (Intel Xeon).", "optB88-vdW single point on a slab in our DFT code, with a search for lower electronic states, 3 runs (128 to 136 atoms): 56 to 93 s each on 16 vCPUs (AMD EPYC, Intel Xeon).", "RPBE single point on a slab in our DFT code, with a search for lower electronic states, 3 runs (128 to 136 atoms): 42 to 61 s each on 16 vCPUs (AMD EPYC, Intel Xeon).", "rev-vdW-DF2 force constants of an adsorbate by finite differences in our DFT code, 2 runs (136 atoms): 631 to 1,170 s each on 16 vCPUs (Intel Xeon)."]}